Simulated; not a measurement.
{"film": "Al3Ti", "face": "Al₃Ti(110)", "precursor": "Ti(N(CH3)2)3Cp", "co_reactants": ["AlCl3", "H2"], "abbreviations": {"CpH": "cyclopentadiene, C5H6", "Cp": "cyclopentadienyl, C5H5"}, "about": "A calculated cycle of thermal atomic layer deposition (ALD), in growth on one face of the film itself, so it says nothing of nucleation on another material. Its values are calculated, and use a measurement only where they say so. The precursor and the process may never have been tried, and volatility wasn't calculated. * marks an adsorbed species, (g) a gas and (s) a solid. Formulas show which atoms are joined, and no multiple bonds.", "caveat": "In rev-vdW-DF2's tests of this slab with Cl, CO and an adatom, a finer k-mesh than the energies' moved an energy of adsorption by up to 0.03 eV (1.9%), a wider cell (where the site was the same) by 0.007 eV (0.5%), and more held layers by 0.07 eV (4.5%), where the percentages are of those energies' mean size.", "series": ["Thermal ALD on Al₃Ti(110) with AlCl3 and then H2, in which the metal's precursor changes", "Thermal ALD on Al₃Ti(110) from Ti(N(CH3)2)3Cp, in which the co-reactant changes", "Thermal ALD from Ti(N(CH3)2)3Cp and AlCl3 and then H2, in which the film or its face changes"], "conditions": "Ti(N(CH3)2)3Cp at 10 Pa for 2 s, then AlCl3 at 100 Pa for 10 s, then H2 at 100 Pa for 10 s, each followed by 5 s in vacuum. Single AlCl3 units are in equilibrium with larger molecules, which are taken to land as such units with no barrier.", "method": {"slab": "The slab was cut from the crystal at rev-vdW-DF2's lattice (a = 3.833, c = 8.610 Å), and is 8.1 Å thick, with its lowest 57% of atoms held and Al outermost. In rev-vdW-DF2 it had the lowest surface energy of 23 endings of 9 low-index faces that aren't polar, each in its smallest cell, at chemical potentials midway between those of the film's equilibria with its two neighbouring solids.", "dft": "Plane-wave PAW DFT in our DFT code. Each adsorbed fragment and each step was calculated alone on a slab about 11 to 14 Å wide. Learned potentials proposed poses and paths, and rev-vdW-DF2 gave the structures and the adsorbates' harmonic vibrations. r²SCAN+rVV10, optB88-vdW and RPBE are single points on those. optB88-vdW is close kin to rev-vdW-DF2, so their agreement shows little. RPBE has no dispersion, and can leave a molecule unbound on those structures, which acts as a false barrier to its landing, so its kinetics means little for bulky precursors.", "network": "The steps were listed by rule: the loss of each ligand, the scissions of small fragments, chosen transfers of H and of ligands, and the ways to volatile products. A step outside that list may be faster. A metal complex or silane that any of our cycles doses is taken only in the pose in which it lands, even where a step makes it on the face. Some have a form that is lower by 0.2 to about 2 eV, so such a step can be far too slow. A larger ligand breaks down only by the one or two routes that a rough search with the learned potential PET-MAD found easiest, and takes H in one order. That choice matters: for one Ru precursor, adding other cycles' carbon fragments cut the growth 7 to 600 times, and the precursor's own deposition thousands of times. The co-reactant by itself runs on all this cycle's steps, which depend on the precursor's ligands, so its own deposit, and whether growth counts as self-limited, can differ greatly between cycles on one face.", "rates": "Harmonic transition-state theory, on the adsorbates' own modes less a saddle's lowest, with those under 50 cm⁻¹ raised to that, and ideal gases with their full entropy. There's no tunnelling, and equivalent paths count once. Diffusion and a molecule's landing in its adsorbed state are assumed to have no barrier. An atom joins or leaves a solid, with no barrier, as a bare adatom. On a flat face a lone one usually lies well above the solid, so the last ligand may leave more easily at a real step or island. A metal atom can also do so with one of the face's O, as at a kink, and in a further run with one halogen. Either can give etching, which may or may not be real. Where DFT's layers of a compound film's own elements, or of Al or Zn, gather into islands, atoms also pass straight between those and the solids, which can speed etching as well as growth, though a step's values are a lone adatom's. Other atoms first have to leave theirs.", "simulation": "Our own mean-field rate equations, with 15 sites a nm² and nothing fitted to measurements, ran from the clean face for up to 100 cycles. Residues can go on building up for thousands, so even a growth that isn't marked as still changing may later fall, or stop. By-products never return, one with a metal, Si or B but no C or H leaves no faster than its vapour pressure in that functional allows (where it isn't also a reactant, and the calculated solids and 100 Pa of O2 can make it up; RPBE's is often many powers of ten above the others', and can give false etching), and the face keeps its structure. In a cycle, residues stay on top and block the face, and a solid that their chemical potentials favour is only noted. The precursor was also run by itself, on the steps that all its cycles on this face share, and once more with its metal's carbides, nitrides, oxides and phosphides free to grow and one atomic layer of the film within reach. Any carbon of its own can also become graphite, with no barrier, in a third such run, and in no other. In those three its own O, and its N except on a nitride, are crowded as its other fragments are. No other solid has a surface of its own, so the model can miss the growth of an oxide that ends a real window. The cycles ended sooner only where they repeated exactly, or were very slow to integrate. Any others are marked as still changing if their deposit varied by over 5% plus 0.005 atoms a nm² in the last 30, unless they swing. A swing's mean can depend on the time steps. The metal and each calculated compound of the film's two elements can grow, with no barrier to nucleation or to mixing, though a bare metal atom reaches a compound only through its pure solid, and one atomic layer of the earlier film can react in each cycle, or in the whole of a reactant's run by itself. Many windows rest on that depth. Bare foreign adatoms that are under 1e-20 a site name no solid, unless the face also holds islands of them, or bare carbon chains.", "crowding": "A fragment's binding weakens as in DFT's layers of it, or of one with the same two or more atoms other than H, and steeply beyond the densest, which a small cell can make too sharp for a large ligand. Any other, and NH3, is raised by the layer's spreading pressure times its van der Waals footprint, and if it's volatile by at most its binding. Any attraction in DFT's layers is left out, unless single atoms gather into islands. A gas with a calculated vapour pressure counts as volatile above 1e-4 Pa, a sharp switch that can itself start or stop the growth. Only this cycle's own layers lend their curves, so another cycle on this face may crowd the same fragment differently. A molecule that may lie on top of the layer takes almost no room, so one that evaporates slowly can pile up past a layer. A metal complex's saddle is raised as its reactants are, and any other by the mean of its two sides. There are no hydrogen bonds between unlike species, so NH3 and H2O are hindered too much. In 5678 of our rev-vdW-DF2 calculations of a fragment or a saddle in a layer of another, made after this rule was chosen, the mean rise was 0.52 eV, and 0.80 eV by this rule, whose mean error was 0.50 eV (77% of the rises' mean size). 40% of those layers were of O, CO, Cl or F, and 75% on pure metals. A full layer can jam, since a step's products need their whole size in it, which can give a false lack of growth. Growth can be very sensitive to those sizes: making one residue 7% smaller cut one cycle's a hundredfold, and giving fragments that differ only in H their own sizes, in place of one, moved some onsets by over 200 K, in several functionals alike. The model also assumes that H crowds only H, that bare metal atoms crowd only each other, that a co-reactant's own O, N, halogen, Si, B, Al or Zn species crowd only each other (but for O beside a halide or oxide precursor), and that all the rest crowd each other. In DFT's layers those groups do crowd each other. The assumption stands in for a real layer's defects and for reactions on top of it, so the groups' amounts can add up to more than a real face holds. One further run has a single group. Where a layer was calculated in two cells, and its lone fragment binds more strongly in the wider one than in the narrower, that gain is left out, as is any smaller repulsion."}, "checks_against_measurements": ["This model missed our pass mark against published processes (70% of each outcome right, and temperatures within 50 K, better than guessing their median and 75% in order). So did an earlier version, whose cases guided its changes. It ran at its own doses, on flat faces, and is fitted to no case, but wasn't built blind to any. Growth counted, self-limited or not, at any temperature that the paper tried, unless one foreign solid stayed favoured. The figures are rev-vdW-DF2's. Its new cases are too few for a pass. Of 6 processes that grew the metal, it grew it in 3, but all of those are just old cases with one more dose. In 6 that grew an oxide or a nitride, it grew no metal, but nothing else either. For 7 precursors, its temperatures of decomposition were a mean 219 K from the published ones (42% of the absolute temperature; +162 K with its sign), or 120 K (23%; +40 K) if their carbon can become graphite, against 85 K for guessing their median. Many of the published ones are only upper bounds, and one is disputed. On the old cases, which are no test of the changes, it grew the metal in 19 of the 24 that did (RPBE in 4, and rev-vdW-DF2 in 2 if every adsorbate crowds every other), and wrongly in 3 of the 11 that didn't. It was off by 78 K (16%; +58 K) in 18 lowest reported temperatures of growth, against 47 K for guessing, and by 267 K (50%; +255 K) in 8 of decomposition, or 126 K (24%; +37 K) with graphite, against 86 K. Temperatures outside 50 to 650 °C count as those ends, and without graphite 9 of the 15 precursors didn't decompose below 650 °C. Most of the processes that grew the metal burn the ligands of Ru, Rh or Ir, and none confirms the model's growth from a chloride, or of a silicide or an aluminide.", "Against the tabulated enthalpies of 26 whole reactions of 12 precursors (halides, carbonyls and RuO₄), for each molecule of precursor, the mean absolute error was 1.57 eV (47% of the mean size) in rev-vdW-DF2, 1.59 (47%) in r²SCAN+rVV10, 1.94 (57%) in optB88-vdW and 1.76 (52%) in RPBE. Every one was too far uphill in every method, so the methods' spread doesn't show this error. VASP repeated three of them in all but RPBE, and was a further 0.05 to 0.36 eV uphill (2% to 13% of the error). In rev-vdW-DF2, 93 differences between them of over 0.3 eV (5.1 on average) were 15% off, and 95% had the right sign. So rev-vdW-DF2 missed our pass mark (0.5 eV and 15%). For 3 that burn two precursors' ligands, the mean absolute error was 5.53 eV (8.9% of the mean size) in rev-vdW-DF2, 4.46 (7.1%) in r²SCAN+rVV10, 5.67 (9.1%) in optB88-vdW and 4.88 (7.8%) in RPBE. So rev-vdW-DF2 missed our pass mark (the same).", "Against 15 barriers of small molecules on Ru, Rh, Ir and NiAl, derived from measurements (three are those of functionals that match molecular beams, one of them RPBE), the mean absolute error was 0.41 eV (46% of the mean size) in rev-vdW-DF2, 0.50 (55%) in r²SCAN+rVV10, 0.35 (39%) in optB88-vdW and 0.16 (18%) in RPBE. On average rev-vdW-DF2 put the 7 from the gas 0.56 eV (77%) too low, the 5 splittings on the surface 0.29 eV (31%) too low and the 3 recombinations 0.28 eV (22%) too high. In rev-vdW-DF2, 29 differences between them of over 0.2 eV (0.87 on average) were 58% off, and 86% had the right sign. So rev-vdW-DF2 missed our pass mark (0.2 eV and 25%, with differences under 50% off and 85% right in sign). RPBE met it. Trends between faces are barely tested. No measured case had a halogen, a precursor or a large ligand, or was on Mo or a silicide.", "Against 9 binding energies of H, O and small molecules on Ru, Rh and Ir, derived from measurements, the mean absolute error was 0.33 eV (29% of the mean size) in rev-vdW-DF2, 0.49 (43%) in r²SCAN+rVV10, 0.33 (29%) in optB88-vdW and 0.29 (25%) in RPBE. In rev-vdW-DF2, all of them were too strong. RPBE's error is mostly that of NH₃ and two alkanes, which it binds too weakly or not at all. In rev-vdW-DF2, 7 differences between them of over 0.2 eV (0.61 on average) were 25% off, and 100% had the right sign. So rev-vdW-DF2 missed our pass mark (0.2 eV and 25%, with differences under 50% off and 85% right in sign). Trends between faces are barely tested. No measured case had a halogen, a precursor or a large ligand, or was on Mo or a compound."], "this_network": {"fragments": 98, "steps": {"with a saddle": 145, "with an estimated top": 2, "dropped, since a fragment of theirs falls apart by itself": 1}, "layers": 18}, "how_steps_are_given": "Each functional's list is the reaction energy and the barrier (electronic, in eV), and log10 of the rate constant per second at 200, 300 and 400 °C. All are for the bare face, and count from reactants that lie apart, so crowding changes them. A rate is the constant times each reactant's coverage, and a landing's is for one site at its dose's pressure. The bonds and the prefactor are rev-vdW-DF2's, and the prefactor goes with the electronic barrier at 300 °C. The lists of fastest steps rank only scissions, chosen transfers and desorption, and not additions or most other reverse steps, which may be faster.", "cycle": {"simulation": "rev-vdW-DF2's at 400 °C", "outcome": "etching, with solid C favoured; a dose converts or removes nearly all of the main solid within reach, so the amounts may depend on that assumed depth", "route": "A closed route for one unit of film, which doesn't run at any useful rate. It's pieced together from the commonest steps in any of that simulation's cycles, with a preference for taking up a co-reactant and for ordinary by-products.", "net": {"reaction": "Ti(N(CH3)2)3Cp(g) + 2 [AlCl3]2(g) + 13/2 H2(g) → Al3Ti(s) + AlHCl2(g) + 3 CH3NCH2(g) + 5/2 C2H4(g) + 10 HCl(g)", "electronic energy, and free energy at 200, 300 and 400 °C with each gas at 1 bar, in eV": {"rev-vdW-DF2": [17.1, 11.3, 10.15, 9.02], "r²SCAN+rVV10": [18.27, 12.47, 11.32, 10.18], "optB88-vdW": [18.09, 12.29, 11.14, 10.01], "RPBE": [14.4, 8.6, 7.45, 6.32]}, "agreement": "The functionals agree on the sign at 300 °C, where they differ by up to 3.87 eV, or 39% of its mean size.", "by_other_methods": {"about": "Enthalpy at 298 K, partly from measurement. The gases and the solid's free atoms are in each method, in Gaussians, with rev-vdW-DF2's vibrations. The atoms condense by their elements' measured enthalpies of sublimation (CRC Handbook, 2000), and a compound forms from its elements in rev-vdW-DF2. It has no spin–orbit coupling, whose lowering of a heavy atom would put deposition further downhill. No rate or simulation uses it. Against the tabulated enthalpies of 12 reductions of gaseous halides and oxides by H₂, the mean absolute error was 0.46 eV (20% of the mean size) in ωB97M-V, 0.55 (23%) in ωB97M(2) and 0.35 (15%) in CCSD(T). So ωB97M-V missed our pass mark (0.5 eV and 15%). On the 26 reactions by which the slabs' methods were checked, the mean absolute error was 0.72 eV (21% of the mean size) in ωB97M-V, 0.85 (25%) in ωB97M(2) and 0.32 (9.4%) in CCSD(T). On the 3 that burn ligands, the mean absolute error was 1.68 eV (2.7% of the mean size) in ωB97M-V, 1.68 (2.7%) in ωB97M(2) and 0.32 (2.1%) in CCSD(T) (on the 1 that gave a value). No scored case had Rh or Ir.", "enthalpy_at_25_°C_eV": {"CCSD(T)": 17.3, "ωB97M-V": 16.67, "ωB97M(2)": 17.1}}}, "doses": [{"dose": "Ti(N(CH3)2)3Cp", "sum": "Ti(N(CH3)2)3Cp(g) → Ti(cyclo[CCHCHCHCH])* + 3 CH3NCH2(g) + 2 H2(g)", "steps": [{"step": "Ti(N(CH3)2)3Cp(g) → Ti(N(CH3)2)3(Cp)*", "rev-vdW-DF2": [-1.11, 0.0, 3.7, 3.7, 3.6], "r²SCAN+rVV10": [-1.19, 0.0, 3.7, 3.7, 3.6], "optB88-vdW": [-1.23, 0.0, 3.7, 3.7, 3.6], "RPBE": [0.56, 0.56, -10.5, -9.2, -8.2]}, {"step": "Ti(N(CH3)2)3(Cp)* → Ti(N(CH3)2)2(Cp)* + N(CH3)2*", "rev-vdW-DF2": [-1.54, 0.58, 5.7, 6.7, 7.5], "r²SCAN+rVV10": [-1.67, 0.39, 7.7, 8.4, 8.9], "optB88-vdW": [-1.45, 0.54, 6.1, 7.1, 7.8], "RPBE": [-1.04, 0.92, 2.1, 3.7, 4.9], "bonds_at_the_saddle": "Ti–N 3.01 Å", "log10_prefactor": 11.8}, {"step": "Ti(N(CH3)2)2(Cp)* → Ti(N(CH3)2)(Cp)* + N(CH3)2*", "rev-vdW-DF2": [-0.46, 0.55, 7.8, 8.8, 9.5], "r²SCAN+rVV10": [-0.41, 0.53, 8.0, 9.0, 9.6], "optB88-vdW": [-0.42, 0.55, 7.8, 8.8, 9.5], "RPBE": [-0.65, 0.41, 9.3, 10.0, 10.5], "bonds_at_the_saddle": "Ti–N 3.85 Å", "log10_prefactor": 13.6}, {"step": "Ti(N(CH3)2)(Cp)* → Ti(Cp)* + N(CH3)2*", "rev-vdW-DF2": [-0.03, 0.88, 4.0, 5.6, 6.8], "r²SCAN+rVV10": [-0.24, 0.81, 4.7, 6.2, 7.2], "optB88-vdW": [-0.03, 0.88, 4.0, 5.6, 6.7], "RPBE": [-0.35, 0.7, 5.9, 7.2, 8.1], "bonds_at_the_saddle": "Ti–N 3.19 Å", "log10_prefactor": 13.3}, {"step": "Ti(Cp)* → Ti(cyclo[CCHCHCHCH])* + H*", "rev-vdW-DF2": [0.64, 1.7, -4.1, -1.2, 0.8], "r²SCAN+rVV10": [0.74, 1.96, -6.8, -3.5, -1.1], "optB88-vdW": [0.63, 1.76, -4.7, -1.8, 0.3], "RPBE": [0.93, 1.9, -6.2, -3.0, -0.7], "bonds_at_the_saddle": "C–H 1.62 Å", "log10_prefactor": 13.7}, {"step": "N(CH3)2* → CH3NCH2* + H*", "times": "3", "rev-vdW-DF2": [0.84, 1.24, 1.4, 3.4, 4.8], "r²SCAN+rVV10": [0.94, 1.33, 0.4, 2.6, 4.1], "optB88-vdW": [0.82, 1.31, 0.6, 2.8, 4.3], "RPBE": [1.16, 1.48, -1.1, 1.3, 3.1], "bonds_at_the_saddle": "C–H 1.60 Å", "log10_prefactor": 14.3}, {"step": "CH3NCH2* → CH3NCH2(g)", "times": "3", "rev-vdW-DF2": [1.36, 1.36, 4.2, 6.6, 8.2], "r²SCAN+rVV10": [1.42, 1.42, 3.6, 6.1, 7.8], "optB88-vdW": [1.43, 1.43, 3.5, 6.0, 7.8], "RPBE": [0.39, 0.39, 13.0, 13.1, 13.1], "log10_prefactor": 18.6}, {"step": "2 H* → H2*", "times": "2", "note": "Its top is the highest of several saddles.", "rev-vdW-DF2": [0.25, 0.7, 6.2, 7.6, 8.6], "r²SCAN+rVV10": [0.32, 0.78, 5.4, 7.0, 8.1], "optB88-vdW": [0.21, 0.68, 6.4, 7.8, 8.8], "RPBE": [-0.02, 0.54, 7.9, 9.1, 9.9], "bonds_at_the_saddle": "H–H 0.78 Å", "log10_prefactor": 13.8}, {"step": "H2* → H2(g)", "times": "2", "rev-vdW-DF2": [0.05, 0.05, 11.3, 11.2, 11.1], "r²SCAN+rVV10": [0.05, 0.05, 11.3, 11.2, 11.2], "optB88-vdW": [0.06, 0.06, 11.1, 11.1, 11.0], "RPBE": [-0.01, 0.0, 11.9, 11.8, 11.6], "log10_prefactor": 11.7}]}, {"dose": "AlCl3", "sum": "Ti(cyclo[CCHCHCHCH])* + 2 [AlCl3]2(g) → Al3Ti(s) + AlHCl2(g) + cyclo[CCCHCHCH]* + 10 Cl*", "steps": [{"step": "Ti(cyclo[CCHCHCHCH])* → Ti* + cyclo[CCHCHCHCH]*", "rev-vdW-DF2": [1.87, 2.01, -7.8, -4.1, -1.4], "r²SCAN+rVV10": [1.96, 2.1, -8.7, -4.8, -2.1], "optB88-vdW": [1.81, 1.95, -7.1, -3.5, -0.9], "RPBE": [1.87, 1.95, -7.1, -3.5, -1.0], "bonds_at_the_saddle": "Ti–C 3.55 Å", "log10_prefactor": 13.6}, {"step": "[AlCl3]2(g) → 2 AlCl3*", "times": "2", "rev-vdW-DF2": [-2.87, 0.0, 4.6, 3.9, 2.5], "r²SCAN+rVV10": [-2.85, 0.0, 4.7, 4.5, 3.7], "optB88-vdW": [-2.8, 0.0, 4.7, 4.1, 2.8], "RPBE": [-1.52, 0.0, 2.6, 1.1, 0.0]}, {"step": "cyclo[CCHCHCHCH]* → cyclo[CCCHCHCH]* + H*", "rev-vdW-DF2": [-0.14, 0.92, 4.7, 6.1, 7.1], "r²SCAN+rVV10": [-0.17, 1.07, 3.1, 4.8, 6.0], "optB88-vdW": [-0.07, 0.99, 3.9, 5.5, 6.6], "RPBE": [0.19, 1.23, 1.4, 3.4, 4.9], "bonds_at_the_saddle": "C–H 1.39 Å", "log10_prefactor": 14.2}, {"step": "AlCl3* → AlCl2* + Cl*", "times": "4", "rev-vdW-DF2": [0.2, 0.24, 10.2, 10.7, 11.0], "r²SCAN+rVV10": [0.23, 0.29, 9.7, 10.3, 10.6], "optB88-vdW": [0.22, 0.26, 10.1, 10.6, 10.9], "RPBE": [0.14, 0.25, 10.2, 10.6, 11.0], "bonds_at_the_saddle": "Al–Cl 3.10 Å", "log10_prefactor": 12.8}, {"step": "AlCl2* → AlCl* + Cl*", "times": "3", "rev-vdW-DF2": [0.34, 0.36, 8.8, 9.5, 10.0], "r²SCAN+rVV10": [0.35, 0.4, 8.5, 9.2, 9.7], "optB88-vdW": [0.34, 0.36, 8.9, 9.5, 10.0], "RPBE": [0.27, 0.33, 9.1, 9.8, 10.2], "bonds_at_the_saddle": "Al–Cl 3.19 Å", "log10_prefactor": 12.7}, {"step": "AlCl2* + H* → AlHCl2*", "rev-vdW-DF2": [-0.02, 0.38, 9.4, 10.1, 10.6], "r²SCAN+rVV10": [-0.05, 0.4, 9.3, 10.0, 10.5], "optB88-vdW": [-0.06, 0.36, 9.7, 10.3, 10.8], "RPBE": [-0.07, 0.32, 10.1, 10.6, 11.0], "bonds_at_the_saddle": "Al–H 2.85 Å", "log10_prefactor": 13.5}, {"step": "AlHCl2* → AlHCl2(g)", "rev-vdW-DF2": [1.95, 1.95, -3.0, 0.4, 2.8], "r²SCAN+rVV10": [2.12, 2.12, -4.8, -1.1, 1.6], "optB88-vdW": [1.9, 1.9, -2.5, 0.9, 3.2], "RPBE": [1.27, 1.27, 4.3, 6.5, 8.0], "log10_prefactor": 17.6}, {"step": "AlCl* → Al* + Cl*", "times": "3", "rev-vdW-DF2": [0.28, 0.68, 5.3, 6.5, 7.4], "r²SCAN+rVV10": [0.35, 0.83, 3.6, 5.2, 6.3], "optB88-vdW": [0.28, 0.67, 5.4, 6.6, 7.5], "RPBE": [0.33, 0.73, 4.8, 6.1, 7.1], "bonds_at_the_saddle": "Al–Cl 2.77 Å", "log10_prefactor": 12.5}, {"step": "Ti* → Ti(s)", "reaction_energy_eV": {"rev-vdW-DF2": -0.8, "r²SCAN+rVV10": -0.58, "optB88-vdW": -0.79, "RPBE": -0.67}}, {"step": "Ti(s) + Al* → TiAl(s)", "reaction_energy_eV": {"rev-vdW-DF2": -0.86, "r²SCAN+rVV10": -0.98, "optB88-vdW": -0.83, "RPBE": -0.83}}, {"step": "1/2 TiAl(s) + Al* → 1/2 Al3Ti(s)", "times": "2", "reaction_energy_eV": {"rev-vdW-DF2": -0.42, "r²SCAN+rVV10": -0.49, "optB88-vdW": -0.39, "RPBE": -0.41}}]}, {"dose": "H2", "sum": "cyclo[CCCHCHCH]* + 17/2 H2(g) + 10 Cl* → 5/2 C2H4(g) + 10 HCl(g)", "steps": [{"step": "cyclo[CCCHCHCH]* → CCHCHCHC*", "rev-vdW-DF2": [0.36, 0.56, 7.5, 8.5, 9.2], "r²SCAN+rVV10": [0.41, 0.64, 6.6, 7.8, 8.6], "optB88-vdW": [0.35, 0.49, 8.2, 9.1, 9.7], "RPBE": [0.61, 0.61, 6.8, 8.0, 8.9], "bonds_at_the_saddle": "C–C 2.10 Å", "log10_prefactor": 13.4}, {"step": "CCHCHCHC* → CHCHC* + CHC*", "rev-vdW-DF2": [0.39, 1.22, 0.8, 2.9, 4.4], "r²SCAN+rVV10": [0.36, 1.29, 0.0, 2.3, 3.9], "optB88-vdW": [0.29, 1.16, 1.4, 3.4, 4.9], "RPBE": [0.49, 1.27, 0.2, 2.5, 4.1], "bonds_at_the_saddle": "C–C 2.16 Å", "log10_prefactor": 13.6}, {"step": "CHCHC* → CCHC* + H*", "rev-vdW-DF2": [0.21, 1.04, 3.6, 5.3, 6.5], "r²SCAN+rVV10": [0.29, 1.17, 2.1, 4.1, 5.5], "optB88-vdW": [0.2, 1.07, 3.3, 5.0, 6.3], "RPBE": [0.38, 1.18, 2.0, 4.0, 5.4], "bonds_at_the_saddle": "C–H 1.58 Å", "log10_prefactor": 14.4}, {"step": "CCHC* → CCC* + H*", "rev-vdW-DF2": [-0.05, 1.43, -0.7, 1.8, 3.5], "r²SCAN+rVV10": [-0.15, 1.52, -1.5, 1.1, 2.9], "optB88-vdW": [-0.06, 1.46, -1.0, 1.5, 3.3], "RPBE": [0.0, 1.5, -1.4, 1.2, 3.0], "bonds_at_the_saddle": "C–H 1.32 Å", "log10_prefactor": 14.4}, {"step": "CCC* → C2* + C*", "rev-vdW-DF2": [1.58, 2.37, -11.4, -7.0, -4.0], "r²SCAN+rVV10": [1.74, 2.62, -14.0, -9.2, -5.9], "optB88-vdW": [1.57, 2.35, -11.2, -6.9, -3.9], "RPBE": [1.68, 2.6, -13.8, -9.1, -5.7], "bonds_at_the_saddle": "C–C 2.04 Å", "log10_prefactor": 13.8}, {"step": "H2(g) → H2*", "times": "17/2", "rev-vdW-DF2": [-0.05, 0.0, 5.8, 5.7, 5.7], "r²SCAN+rVV10": [-0.05, 0.0, 5.8, 5.7, 5.7], "optB88-vdW": [-0.06, 0.0, 5.8, 5.7, 5.7], "RPBE": [0.01, 0.01, 5.8, 5.7, 5.7]}, {"step": "H2* → 2 H*", "times": "17/2", "note": "Its top is the highest of several saddles.", "rev-vdW-DF2": [-0.25, 0.45, 5.3, 6.2, 6.7], "r²SCAN+rVV10": [-0.32, 0.46, 5.3, 6.2, 6.7], "optB88-vdW": [-0.21, 0.47, 5.2, 6.0, 6.6], "RPBE": [0.02, 0.55, 4.3, 5.3, 6.0], "bonds_at_the_saddle": "H–H 0.78 Å", "log10_prefactor": 10.2}, {"step": "C2* + H* → CHC*", "rev-vdW-DF2": [-0.48, 0.65, 6.4, 7.6, 8.5], "r²SCAN+rVV10": [-0.54, 0.67, 6.1, 7.4, 8.3], "optB88-vdW": [-0.47, 0.63, 6.6, 7.8, 8.6], "RPBE": [-0.53, 0.58, 7.2, 8.3, 9.0], "bonds_at_the_saddle": "C–H 1.83 Å", "log10_prefactor": 13.3}, {"step": "Cl* + H* → HCl*", "times": "10", "rev-vdW-DF2": [1.32, 1.48, -1.5, 1.1, 3.0], "r²SCAN+rVV10": [1.41, 1.61, -2.8, 0.0, 2.1], "optB88-vdW": [1.36, 1.55, -2.2, 0.6, 2.5], "RPBE": [1.08, 1.4, -0.7, 1.8, 3.6], "bonds_at_the_saddle": "Cl–H 1.51 Å", "log10_prefactor": 14.2}, {"step": "HCl* → HCl(g)", "times": "10", "rev-vdW-DF2": [0.25, 0.25, 11.3, 11.6, 11.8], "r²SCAN+rVV10": [0.24, 0.24, 11.4, 11.7, 11.9], "optB88-vdW": [0.27, 0.27, 11.1, 11.4, 11.7], "RPBE": [0.03, 0.03, 13.0, 13.1, 13.1], "log10_prefactor": 13.8}, {"step": "C* + H* → CH*", "times": "1/2", "rev-vdW-DF2": [-0.78, 0.44, 8.9, 9.7, 10.3], "r²SCAN+rVV10": [-0.83, 0.5, 8.3, 9.2, 9.9], "optB88-vdW": [-0.74, 0.45, 8.9, 9.7, 10.3], "RPBE": [-0.88, 0.42, 9.1, 9.9, 10.5], "bonds_at_the_saddle": "C–H 1.82 Å", "log10_prefactor": 13.6}, {"step": "CH* + C* → CHC*", "times": "1/2", "rev-vdW-DF2": [-0.39, 0.48, 7.8, 8.7, 9.3], "r²SCAN+rVV10": [-0.35, 0.58, 6.8, 7.9, 8.6], "optB88-vdW": [-0.33, 0.45, 8.2, 9.0, 9.6], "RPBE": [-0.49, 0.41, 8.5, 9.3, 9.9], "bonds_at_the_saddle": "C–C 2.23 Å", "log10_prefactor": 12.9}, {"step": "CHC* + H* → CH2C*", "times": "5/2", "rev-vdW-DF2": [-0.49, 0.72, 5.7, 7.1, 8.0], "r²SCAN+rVV10": [-0.5, 0.76, 5.3, 6.8, 7.8], "optB88-vdW": [-0.52, 0.71, 5.9, 7.2, 8.1], "RPBE": [-0.69, 0.61, 7.0, 8.1, 8.9], "bonds_at_the_saddle": "C–H 1.82 Å", "log10_prefactor": 13.4}, {"step": "CH2C* + H* → CH2CH*", "times": "5/2", "rev-vdW-DF2": [-0.01, 0.44, 8.9, 9.7, 10.2], "r²SCAN+rVV10": [-0.07, 0.43, 9.0, 9.8, 10.3], "optB88-vdW": [0.02, 0.46, 8.7, 9.5, 10.1], "RPBE": [-0.11, 0.34, 10.0, 10.6, 11.0], "bonds_at_the_saddle": "C–H 1.73 Å", "log10_prefactor": 13.5}, {"step": "CH2CH* + H* → C2H4*", "times": "5/2", "rev-vdW-DF2": [-0.11, 0.75, 5.1, 6.6, 7.6], "r²SCAN+rVV10": [-0.08, 0.79, 4.8, 6.3, 7.3], "optB88-vdW": [-0.17, 0.72, 5.5, 6.9, 7.8], "RPBE": [-0.34, 0.5, 7.9, 8.8, 9.5], "bonds_at_the_saddle": "C–H 1.54 Å", "log10_prefactor": 13.2}, {"step": "C2H4* → C2H4(g)", "times": "5/2", "rev-vdW-DF2": [0.48, 0.48, 12.0, 12.8, 13.1], "r²SCAN+rVV10": [0.52, 0.52, 11.6, 12.5, 13.1], "optB88-vdW": [0.5, 0.5, 11.8, 12.6, 13.1], "RPBE": [-0.17, 0.0, 13.0, 13.1, 13.1], "log10_prefactor": 17.0}]}]}, "competing_reactions": {"fastest_steps_of_each_reactant_and_ligand": {"Ti(N(CH3)2)3(Cp)*": [{"step": "Ti(N(CH3)2)3(Cp)* → Ti(N(CH3)2)3Cp(g)", "rev-vdW-DF2": [1.11, 1.11, 9.5, 11.3, 12.6], "r²SCAN+rVV10": [1.19, 1.19, 8.6, 10.5, 11.9], "optB88-vdW": [1.23, 1.23, 8.1, 10.2, 11.6], "RPBE": [-0.56, 0.0, 13.0, 13.1, 13.1], "log10_prefactor": 21.0}, {"step": "Ti(N(CH3)2)3(Cp)* → Ti(N(CH3)2)2(Cp)* + N(CH3)2*", "values": "as above"}, {"step": "Ti(N(CH3)2)3(Cp)* → Ti(cyclo[CCHCHCHCH])(N(CH3)2)3* + H*", "rev-vdW-DF2": [0.02, 1.06, 2.7, 4.4, 5.6], "r²SCAN+rVV10": [0.06, 1.11, 2.2, 4.0, 5.3], "optB88-vdW": [0.03, 1.18, 1.5, 3.4, 4.8], "RPBE": [0.52, 1.76, -4.7, -1.7, 0.4], "bonds_at_the_saddle": "C–H 1.39 Å", "log10_prefactor": 13.7}], "AlCl3*": [{"step": "AlCl3* → AlCl2* + Cl*", "values": "as above"}, {"step": "AlCl3* → AlCl3(g)", "rev-vdW-DF2": [2.06, 2.06, -4.8, -1.2, 1.4], "r²SCAN+rVV10": [2.14, 2.14, -5.7, -1.9, 0.8], "optB88-vdW": [2.05, 2.05, -4.6, -1.0, 1.5], "RPBE": [1.22, 1.22, 4.2, 6.3, 7.7], "log10_prefactor": 17.0}], "H2*": [{"step": "H2* → H2(g)", "values": "as above"}, {"step": "H2* → 2 H*", "values": "as above"}], "N(CH3)2*": [{"step": "N(CH3)2* → CH3NCH2* + H*", "values": "as above"}], "(Cp)*": [{"step": "(Cp)* → cyclo[CCHCHCHCH]* + H*", "rev-vdW-DF2": [0.5, 1.02, 3.6, 5.2, 6.3], "r²SCAN+rVV10": [0.49, 1.0, 3.8, 5.3, 6.4], "optB88-vdW": [0.48, 1.1, 2.7, 4.4, 5.6], "RPBE": [0.67, 1.22, 1.5, 3.4, 4.8], "bonds_at_the_saddle": "C–H 1.64 Å", "log10_prefactor": 14.1}]}, "the_precursor_alone": {"about": "One dose and purge of the precursor on the clean face at 400 °C, in rev-vdW-DF2's simulation.", "gases_given_off_less_taken_up_per_nm2": {"H2(g)": 3.1, "Ti(N(CH3)2)3Cp(g)": -0.32, "CH3NCH2(g)": 0.0083}, "left_on_each_nm2": {"N*": 0.95, "CCC*": 0.68, "Al*": 0.28, "Ti(cyclo[CCHCHCHCH])*": 0.24, "C*": 0.17}, "one_of_its_routes": "Ti(N(CH3)2)3Cp(g) → Ti(cyclo[CCHCHCHCH])* + 2 CCC* + 19/2 H2(g) + 3 N*", "steps": [{"step": "Ti(N(CH3)2)3Cp(g) → Ti(N(CH3)2)3(Cp)*", "values": "as above"}, {"step": "Ti(N(CH3)2)3(Cp)* → Ti(N(CH3)2)2(Cp)* + N(CH3)2*", "values": "as above"}, {"step": "Ti(N(CH3)2)2(Cp)* → Ti(N(CH3)2)(Cp)* + N(CH3)2*", "values": "as above"}, {"step": "Ti(N(CH3)2)(Cp)* → Ti(Cp)* + N(CH3)2*", "values": "as above"}, {"step": "Ti(Cp)* → Ti(cyclo[CCHCHCHCH])* + H*", "values": "as above"}, {"step": "N(CH3)2* → CH3NCH2* + H*", "times": "3", "values": "as above"}, {"step": "CH3NCH2* → CH3NCH* + H*", "times": "3", "rev-vdW-DF2": [0.15, 0.51, 9.1, 9.9, 10.4], "r²SCAN+rVV10": [0.17, 0.53, 8.8, 9.6, 10.2], "optB88-vdW": [0.19, 0.57, 8.5, 9.3, 9.9], "RPBE": [0.29, 0.61, 8.0, 9.0, 9.6], "bonds_at_the_saddle": "C–H 1.57 Å", "log10_prefactor": 14.3}, {"step": "CH3NCH* → CH3N* + CH*", "times": "3", "rev-vdW-DF2": [-0.99, 0.56, 7.9, 8.9, 9.6], "r²SCAN+rVV10": [-1.11, 0.53, 8.3, 9.2, 9.8], "optB88-vdW": [-1.06, 0.55, 8.0, 9.0, 9.6], "RPBE": [-0.87, 0.65, 7.0, 8.1, 8.9], "bonds_at_the_saddle": "C–N 1.87 Å", "log10_prefactor": 13.8}, {"step": "CH3N* → CH2N* + H*", "times": "3", "rev-vdW-DF2": [0.53, 1.07, 2.7, 4.5, 5.7], "r²SCAN+rVV10": [0.57, 1.13, 2.1, 3.9, 5.2], "optB88-vdW": [0.59, 1.13, 2.1, 4.0, 5.3], "RPBE": [0.72, 1.25, 0.8, 2.9, 4.4], "bonds_at_the_saddle": "C–H 1.67 Å", "log10_prefactor": 13.9}, {"step": "CH2N* → HCN* + H*", "times": "3", "rev-vdW-DF2": [0.63, 1.15, 2.1, 4.0, 5.3], "r²SCAN+rVV10": [0.74, 1.26, 1.0, 3.1, 4.5], "optB88-vdW": [0.61, 1.16, 2.0, 3.9, 5.2], "RPBE": [0.87, 1.36, -0.2, 2.1, 3.7], "bonds_at_the_saddle": "C–H 1.63 Å", "log10_prefactor": 14.1}, {"step": "HCN* → CH* + N*", "times": "3", "rev-vdW-DF2": [-0.64, 0.52, 8.1, 9.0, 9.6], "r²SCAN+rVV10": [-0.76, 0.49, 8.4, 9.2, 9.8], "optB88-vdW": [-0.71, 0.49, 8.4, 9.2, 9.9], "RPBE": [-0.61, 0.43, 9.0, 9.8, 10.3], "bonds_at_the_saddle": "C–N 1.90 Å", "log10_prefactor": 13.6}, {"step": "CH* → C* + H*", "times": "4", "rev-vdW-DF2": [0.78, 1.22, 1.5, 3.6, 5.0], "r²SCAN+rVV10": [0.83, 1.34, 0.3, 2.6, 4.2], "optB88-vdW": [0.74, 1.19, 1.8, 3.8, 5.3], "RPBE": [0.88, 1.3, 0.7, 2.9, 4.4], "bonds_at_the_saddle": "C–H 1.82 Å", "log10_prefactor": 14.3}, {"step": "CH* + C* → CHC*", "times": "2", "values": "as above"}, {"step": "CHC* → C2* + H*", "times": "2", "rev-vdW-DF2": [0.48, 1.13, 2.6, 4.5, 5.9], "r²SCAN+rVV10": [0.54, 1.21, 1.8, 3.8, 5.3], "optB88-vdW": [0.47, 1.1, 3.0, 4.9, 6.2], "RPBE": [0.53, 1.1, 3.0, 4.8, 6.1], "bonds_at_the_saddle": "C–H 1.83 Å", "log10_prefactor": 14.5}, {"step": "C2* + C* → CCC*", "times": "2", "rev-vdW-DF2": [-1.58, 0.79, 4.4, 5.9, 6.9], "r²SCAN+rVV10": [-1.74, 0.88, 3.5, 5.1, 6.3], "optB88-vdW": [-1.57, 0.78, 4.5, 6.0, 7.0], "RPBE": [-1.68, 0.93, 3.0, 4.7, 5.9], "bonds_at_the_saddle": "C–C 2.04 Å", "log10_prefactor": 12.9}, {"step": "2 H* → H2*", "times": "19/2", "values": "as above"}, {"step": "H2* → H2(g)", "times": "19/2", "values": "as above"}]}, "by_thermodynamics": {"about": "Each reactant's most favourable overall reaction by itself or with the film, whatever its rate, among the calculated solids and this network's gases, by rev-vdW-DF2's free energy at 300 °C.", "Ti(N(CH3)2)3Cp": {"reaction": "10 Al3Ti(s) + Ti(N(CH3)2)3Cp(g) → 3 AlN(s) + 11 TiC(s) + 27 Al(s) + 23/2 H2(g)", "electronic energy, and free energy at 200, 300 and 400 °C with each gas at 1 bar, in eV": {"rev-vdW-DF2": [-9.71, -18.32, -19.54, -20.78], "r²SCAN+rVV10": [-9.84, -18.44, -19.67, -20.91], "optB88-vdW": [-10.56, -19.16, -20.39, -21.63], "RPBE": [-4.53, -13.14, -14.36, -15.6]}, "agreement": "The functionals agree on the sign at 300 °C, where they differ by up to 6.03 eV, or 33% of its mean size."}, "AlCl3": {"reaction": "AlCl3(g) → 1/2 [AlCl3]2(g)", "electronic energy, and free energy at 200, 300 and 400 °C with each gas at 1 bar, in eV": {"rev-vdW-DF2": [-0.63, -0.22, -0.14, -0.06], "r²SCAN+rVV10": [-0.72, -0.3, -0.23, -0.15], "optB88-vdW": [-0.65, -0.24, -0.16, -0.08], "RPBE": [-0.46, -0.05, 0.03, 0.11]}, "agreement": "The functionals disagree on the sign at 300 °C, where they differ by up to 0.26 eV, or 186% of its mean size."}, "H2": "none"}, "decomposition_in_the_gas": {"method": "Single points in Gaussian bases in our DFT code, on PBE0-D3(BJ) structures, for the single steps that a search with the learned potential OrbMol-v2 found likeliest. Saddles have transition-state theory's rates, and bonds that break without one a ceiling, from rejoining at every collision. The rates are for 10 Pa of the vapour in 100 Pa of N2, and are forward ones alone, so less is lost where the products rejoin. Surfaces, chains and routes of several steps aren't counted, and can be far faster. Against 5 measured rates of silanes' and aluminium alkyls' eliminations at high pressure, the rates were off by a mean factor of 18.1 in ωB97M-V, 19.8 in PBE0-D3(BJ) and 86.0 in r²SCAN-D4. As free-energy barriers, in ωB97M-V, 8 differences between them of over 0.2 eV (0.68 on average) were 29% off, and 100% had the right sign. So ωB97M-V missed our pass mark (tenfold, with differences under 50% off and 85% right in sign). No transition metal's rate was checked, nor the slowing at low pressure. These rates aren't in the simulation.", "Ti(N(CH3)2)3Cp": {"fastest_at_400_°C": "Ti(N(CH3)2)3Cp → Ti(CH3NCH2)(N(CH3)2)Cp + HN(CH3)2", "log10 of the calculated channels' forward rate per second at 200, 300 and 400 °C": {"ωB97M-V": [-1.6, 0.9, 2.6], "PBE0-D3(BJ)": [-0.1, 2.1, 3.7], "r²SCAN-D4": [-0.2, 2.0, 3.6], "ωB97M(2)": [-1.1, 1.2, 2.9], "CCSD(T)": [-1.4, 1.0, 2.8]}}, "AlCl3": {"fastest_at_400_°C": "AlCl3 → AlCl2 + Cl", "log10 of a ceiling on the calculated channels' forward rate per second at 200, 300 and 400 °C": {"ωB97M-V": [-40.4, -30.4, -24.0], "PBE0-D3(BJ)": [-38.6, -28.8, -22.6], "r²SCAN-D4": [-38.8, -29.1, -22.9], "ωB97M(2)": [-39.3, -29.6, -23.4], "CCSD(T)": [-39.3, -29.6, -23.4]}, "notes_on_the_results": {"doubts": ["The splitting of Al2Cl6 isn't counted as decomposition. In ωB97M-V, 0.134% of the formula units in 10 Pa are single AlCl3 at 100 °C, and 99.8% at 400 °C. The total lacks their reactions with each other, and the oligomers' own channels."]}}, "H2": {"fastest_at_400_°C": "H2 → 2 H", "log10 of a ceiling on the calculated channels' forward rate per second at 200, 300 and 400 °C": {"ωB97M-V": [-39.8, -31.6, -25.8], "PBE0-D3(BJ)": [-38.0, -30.1, -24.5], "r²SCAN-D4": [-39.4, -31.3, -25.6], "ωB97M(2)": [-39.8, -31.6, -25.8], "CCSD(T)": [-40.2, -31.9, -26.1]}}}}, "simulated_growth": {"about": "Simulated every 25 °C. Growth is the metal's atoms a nm² in the last cycle, and counts from 0.15. It's unlimited, as in chemical vapour deposition, if it's over 30 or if a dose of the precursor by itself still deposits over a quarter as much after 200 to 1,900 s of it, on the shared steps, which lack any traps or routes that this cycle's add. That deposit may then still be changing, by tenfold or more. What one reactant deposits otherwise is named at about that share, and etching is a net loss of the metal. Such rates assume an endless supply of gas. Self-limited growth needn't be saturated, since the cycle may clear the residues that stop a reactant by itself. A window is where growth is self-limited, the metal's share of the deposit is within 9 at.% of the film's, the precursor doesn't go on depositing with its residues, and no foreign solid is named. One is named only if it's favoured at the end of every dose (in unlimited growth, of the precursor's), among the elements and the incomplete set of compounds, nearly all binary, that were calculated. The face also has to hold over one atom a nm² of each of its foreign elements, even if only in whole ligands, so a solid may be favoured within a window too. Of several, the one that gains most for each of its atoms is named, though another may be more stable. All four functionals put every checked deposition from a halide, a carbonyl or RuO4 too far uphill, by about half of its enthalpy's mean size, so a lack of growth, or etching, may be false even where they agree.", "doubt": "The precursor's carbon has no sink in the model's main runs, so any that stays shuts the face, and limits the growth by assumption. A lack of deposition by the precursor alone, or a window's upper end, is therefore no sign that it's stable. In the other limit, if its carbon can also become graphite with no barrier, which may be too easy, the precursor alone still stops up to 650 °C in rev-vdW-DF2. Other residues, or fragments that don't reach bare C, can still shut the face, so that is no sign of stability either. In rev-vdW-DF2 at 325 to 400 °C a dose converts or removes nearly all of the main solid in the one layer within reach, so with a deeper reach it might go on. Near or below the simulated amounts of Cl*, DFT's layers rebuild the face or react, so their saturation is unsure, and a real face may go on reacting.", "rev-vdW-DF2": {"outcomes": {"50 to 250 °C": "no growth of Al3Ti, with solid TiC favoured", "275 to 300 °C": "etching, with solid TiC favoured", "325 to 350 °C": "etching, with solid TiC favoured; a dose converts or removes nearly all of the main solid within reach, so the amounts may depend on that assumed depth", "375 to 400 °C": "etching, with solid C favoured; a dose converts or removes nearly all of the main solid within reach, so the amounts may depend on that assumed depth", "425 °C": "etching, with solid TiC favoured; a dose converts or removes nearly all of the main solid within reach, so the amounts may depend on that assumed depth", "450 to 650 °C": "etching, with solid C favoured; a dose converts or removes nearly all of the main solid within reach, so the amounts may depend on that assumed depth"}, "°C": [100, 150, 200, 250, 300, 350, 400], "Ti in a cycle": [0, 0, 0, -0.058, -0.6, -3.8, -3.8], "Al in a cycle": [-0.01, 0, -0.007, -0.17, -1.8, -11, -11], "Ti from the precursor alone, with no sink for its carbon": [0, 0, 0, 0, 0, 0.0088, 0], "Ti from the precursor alone, if its residues can form solids, and its carbon graphite, with no barrier": [0, 0, 0, 0, 0, 0.021, 0.018], "still_changing_in_the_last_cycle": "125 to 150 °C", "where_the_film_loses_almost_only_Al,_which_can't_last": "50, 100 and 200 °C", "C left in broken ligands by its first dose": [0.41, 3.6, 4.0, 3.5, 3.5, 4.0, 3.4], "at_250_°C_where_the_cycles_give_no_growth": {"left_on_each_nm2": {"N*": 2.8, "CCC*": 1.8, "AlCl2*": 1.6, "Ti(Cp)*": 0.94}}}, "r²SCAN+rVV10": {"outcomes": {"50 to 225 °C": "no growth of Al3Ti, with solid TiC favoured", "250 °C": "no growth of Al3Ti, with solid AlN favoured", "275 to 375 °C": "no growth of Al3Ti, with solid TiC favoured", "400 to 450 °C": "etching, with solid AlN favoured", "475 to 650 °C": "etching, with solid C favoured; a dose converts or removes nearly all of the main solid within reach, so the amounts may depend on that assumed depth"}, "°C": [100, 150, 200, 250, 300, 350, 400], "Ti in a cycle": [0, 0, 0, 0, 0, -0.018, -0.23], "Al in a cycle": [0, 0, 0, 0, -0.0055, -0.053, -0.68], "Ti from the precursor alone, with no sink for its carbon": [0, 0, 0, 0, 0, 0, 0.017], "Ti from the precursor alone, if its residues can form solids, and its carbon graphite, with no barrier": [0, 0, 0, 0, 0, 0, 0.029], "still_changing_in_the_last_cycle": "50 and 200 to 225 °C", "C left in broken ligands by its first dose": [0.032, 1.7, 4.5, 5.0, 5.1, 5.3, 5.9], "at_375_°C_where_the_cycles_give_no_growth": {"left_on_each_nm2": {"N*": 3.1, "CCC*": 3.0, "Al*": 0.45, "AlCl*": 0.37}}}, "optB88-vdW": {"outcomes": {"50 to 225 °C": "no growth of Al3Ti, with solid TiC favoured", "250 to 275 °C": "etching, with solid TiC favoured", "300 to 325 °C": "etching, with solid TiC favoured; a dose converts or removes nearly all of the main solid within reach, so the amounts may depend on that assumed depth", "350 to 650 °C": "etching, with solid C favoured; a dose converts or removes nearly all of the main solid within reach, so the amounts may depend on that assumed depth"}, "°C": [100, 150, 200, 250, 300, 350, 400], "Ti in a cycle": [0, 0, -0.0092, -0.23, -2.7, -3.8, -3.8], "Al in a cycle": [0, 0, -0.028, -0.71, -8.0, -11, -11], "Ti from the precursor alone, with no sink for its carbon": [0, 0, 0, 0, 0, 0.014, 0], "Ti from the precursor alone, if its residues can form solids, and its carbon graphite, with no barrier": [0, 0, 0, 0, 0, 0.03, 0.028], "where_the_film_loses_almost_only_Al,_which_can't_last": "175 °C", "C left in broken ligands by its first dose": [0.061, 2.7, 5.2, 5.1, 5.3, 7.0, 7.2], "at_225_°C_where_the_cycles_give_no_growth": {"left_on_each_nm2": {"N*": 2.7, "AlCl2*": 1.6, "CCC*": 1.5, "Ti(Cp)*": 1.3}}}, "RPBE": {"outcomes": {"50 to 225 °C": "no growth of Al3Ti", "250 to 275 °C": "etching", "300 to 650 °C": "etching; a dose converts or removes nearly all of the main solid within reach, so the amounts may depend on that assumed depth"}, "°C": [100, 150, 200, 250, 300, 350, 400], "Ti in a cycle": [0, 0, -0.021, -0.64, -3.8, -3.8, -3.8], "Al in a cycle": [0, 0, -0.063, -1.9, -11, -11, -11], "Ti from the precursor alone, with no sink for its carbon": [0, 0, 0, 0, 0, 0, 0], "Ti from the precursor alone, if its residues can form solids, and its carbon graphite, with no barrier": [0, 0, 0, 0, 0, 0, 0], "where_the_film_loses_almost_only_Al,_which_can't_last": "175 °C", "C left in broken ligands by its first dose": [0, 0, 0, 0, 0, 0, 0], "at_225_°C_where_the_cycles_give_no_growth": {"left_on_each_nm2": {}}}, "rev-vdW-DF2, if every adsorbate crowds every other": {"50 to 275 °C": "no growth of Al3Ti, with solid TiC favoured", "300 °C": "etching, with solid TiC favoured", "325 to 450 °C": "etching, with solid TiC favoured; a dose converts or removes nearly all of the main solid within reach, so the amounts may depend on that assumed depth", "475 to 650 °C": "etching, with solid C favoured; a dose converts or removes nearly all of the main solid within reach, so the amounts may depend on that assumed depth"}, "rev-vdW-DF2, if a metal atom can join or leave the film with one halogen, as at a kink": {"50 to 225 °C": "no growth of Al3Ti, with solid TiC favoured", "250 to 275 °C": "etching, with solid TiC favoured", "300 °C": "etching, with solid AlN favoured; a dose converts or removes nearly all of the main solid within reach, so the amounts may depend on that assumed depth", "325 to 650 °C": "etching, with solid C favoured; a dose converts or removes nearly all of the main solid within reach, so the amounts may depend on that assumed depth"}}, "one_simulated_cycle": {"about": "Cycle 100 of rev-vdW-DF2's simulation at 400 °C, on each nm². Only the largest amounts are given.", "doses": [{"dose": "Ti(N(CH3)2)3Cp", "gases_given_off_less_taken_up": {"AlCl(g)": 0.7, "AlCl3(g)": 0.14, "H2(g)": 0.013}, "left_after_its_purge": {"CCC*": 3.1, "N*": 2.5, "Al*": 0.2, "C*": 0.058}, "change_in_solids": {"Al3Ti(s)": -1.0, "TiAl2(s)": 1.0}}, {"dose": "AlCl3", "gases_given_off_less_taken_up": {"AlCl(g)": 27, "AlCl3(g)": -16, "TiCl4(g)": 3.8, "[AlCl3]2(g)": -0.18}, "left_after_its_purge": {"Cl*": 7.1, "CCC*": 3.1, "N*": 2.5, "C*": 0.055}, "change_in_solids": {"Al3Ti(s)": -2.7, "TiAl2(s)": -1.0}}, {"dose": "H2", "gases_given_off_less_taken_up": {"HCl(g)": 5.9, "H2(g)": -3.0}, "left_after_its_purge": {"CCC*": 3.1, "N*": 2.5, "Cl*": 1.1, "C*": 0.053}, "change_in_solids": {}}], "atoms_still_piling_up_in_each_cycle": {"C": 0.014}}, "simulated_window_up_to_400_°C": {"rev-vdW-DF2": "none", "r²SCAN+rVV10": "none", "optB88-vdW": "none", "RPBE": "none", "agreement": "No functional has one.", "rev-vdW-DF2, if every adsorbate crowds every other": "none", "rev-vdW-DF2, if a metal atom can join or leave the film with one halogen, as at a kink": "none"}}